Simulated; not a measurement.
{"formula": "BiMn2Se4", "space_group": "Cmcm", "property": "magnetocrystalline anisotropy and orbital moments", "method": {"name": "r²SCAN with spin–orbit coupling, in the projected form, by second variation, summed by tetrahedra, without the spins' canting", "program": "dft", "known_error": "On 20 ferromagnetic metals in our tests, given their measured structures and orders, it had the measured easy direction for 16 and the anisotropy constant within a factor of two for 10, but another order can reverse its sign. r²SCAN has no unique form for spins that can tilt. On 60 random magnets with small cells, in the DFT code but with smearing, older PAW data and coarser k-meshes, the spin–orbit part in its multicollinear form, which we trust less, differed from the projected form's by a median of 21%, and had the other sign for 6."}, "notes": ["The anisotropy field is 2K/M, the magnetic hardness is √(K/μ₀M²), and the bound on the energy product is for a coercivity as large as that field.", "With so heavy an element, second variation can be a third off a self-consistent result.", "The anisotropy is for 0 K, and includes the dipolar energy. We haven't tested the orbital moments against measurements.", "An element's sites are numbered as they come in the structure.", "The remaining notes are on the crystal's structure and ground state.", "Without a U, r²SCAN can turn an insulating sulfide or selenide with moments into a metal, as r²SCAN did GaV₄S₈ in our tests, though most such metals had no gap in HSE06 either.", "r²SCAN can give a metal moments that are too large, or that the real one lacks, and can choose the wrong order."], "values": {"anisotropy_constant_MJ_per_m3": 3.08, "anisotropy_energy_meV_per_magnetic_atom": 1.5, "easy_axis": "c", "hard_axis": "b", "direction_is_clear_of_the_k_point_error": true, "anisotropy_field_T": 12, "magnetic_hardness_parameter": 2.97, "bound_on_the_energy_product_kJ_per_m3": 87, "spin_magnetisation_T": 0.66, "orbital_moments_μB": {"spins along c": {"Bi": -0.016, "Mn": 0.016, "Se1": 0.017, "Se2": 0.004, "Se3": 0.012}, "spins along a": {"Bi": -0.029, "Mn": 0.019, "Se1": 0.017, "Se2": 0.008, "Se3": 0.014}}}, "structure": {"cell": {"a": 3.905, "b": 12.708, "c": 12.758}, "sites": [["Bi", "4c", 0, 0.1035, 0.25], ["Mn", "8f", 0, 0.366, 0.0618], ["Se", "4a", 0, 0, 0], ["Se", "4c", 0, 0.4404, 0.25], ["Se", "8f", 0, 0.271, 0.6126]], "relaxed_in": "r²SCAN", "starting_structure": "a calculated one from the Alexandria database"}, "ground_state": {"method": "r²SCAN", "program": "dft", "energy_above_hull_meV_per_atom": 52, "magnetic_order": "ferromagnetic"}, "notes_on_the_results": {"notes": ["Spin–orbit coupling is added to the collinear state by second variation. In r²SCAN the spin moments within atomic spheres are Bi 0.10, Mn 4.15, Se3 −0.04 μB.", "The easiest direction is c. Spins along a cost 1.52 meV per magnetic atom more, and along b, the hardest, 2.19. The barrier between the first two is K = 3.08 MJ/m³, to within about 0.13 from the k-points and how they are summed.", "In meV per magnetic atom, the energy along a less that along c is made of +1.59 from spin–orbit coupling in second variation with smearing, −0.03 from removing the smearing and −0.04 from the dipolar fields between the atoms (without a sample's shape). Half the change in each element's spin–orbit energy is Bi +1.70, Mn +0.11, Se −0.15. That splits what two elements cause together equally between them, and would add up to the first part if second order were exact.", "Orbital moments are means over a site's atoms, projected on orthogonalised (Löwdin) atomic orbitals, in second variation, and positive where parallel to the atom's spin.", "The dipolar part is summed over the spin density of the run without spin–orbit coupling. It leaves out each atom's field on itself, taking an atom to be all the points that lie nearest to it.", "In its projected form, r²SCAN sees the spin density only along the direction that is being tested, so a tilt of the spins away from that direction has no exchange field. Symmetry lets the spins cant when they lie along some of these directions. The projected form leaves out the energy of that canting, which can exceed the whole anisotropy, and reverse its sign.", "The finest k-mesh has 1,440 points. The directions' energies are summed on it by tetrahedra, which have no smearing but converge more slowly with the k-mesh. The density, the spin and orbital moments and the elements' shares have a Gaussian smearing of 0.1 eV. The PAW data and the cutoff, of 528 eV, are the defaults of the DFT code."]}, "run_times": {"this_property": ["r²SCAN single point (14 atoms, 180 k-points, spin-polarised): 49 s on 8 vCPUs (Intel Xeon).", "NumPy and SciPy, dipolar sum over the spin density: 9 s on 8 vCPUs (Intel Xeon).", "r²SCAN single point with force-theorem magnetic anisotropy, continued from the converged state (14 atoms, 180 k-points, 1,440-point k-mesh for the non-self-consistent bands, spin-polarised): 6.6 min on 8 vCPUs (Intel Xeon).", "Together these used 60 vCPU-minutes."]}}